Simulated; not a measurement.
{"material": "amorphous SiO₂/largely crystalline HfO₂ with an oxide layer of 75% Yb and 25% In", "family": "dipole layers between amorphous silica and largely crystalline hafnia", "design": {"dopant": "Yb", "codopant": "In", "share": 25}, "added_cations_1e14_per_cm2": {"In": 1.81, "Yb": 5.44}, "method": "Learned potentials made this structure. NEP89 quenched the two films, and PET-MAD relaxed them, and then, with every mass set to 25 u, melted the middle of the stack at 5000 K, held it at 3200 K for 4.5 ps, cooled it to 1400 K in 9 ps and then to 100 K, and relaxed it. r²SCAN in VASP at 420 eV (PAW, Γ point, dipole correction) then relaxed it for up to 12 steps, towards 0.12 eV/Å. Atoms tagged 0 stayed where the potentials put them, and those tagged 2 moved as one body. A threshold shift is the vacuum step of a blank, which is the same stack with a layer of HfO₂, less this stack's. The learned potential is poor for open 4f shells, so it melted Lu in place of Yb, and only the DFT relaxation tells the two apart. There Yb is trivalent, with its 4f electrons held in the core, so their levels are left out of the gap. Our DFT code has no PAW file of Eu, Gd or Yb with 4f in the core, so VASP calculated these cells. The undoped ones are our DFT code's.", "check_against_measurements": "This method missed its check: for six elements, differences between mean shifts were 0.32 V off, where 0.25 was allowed and predicting no change gives 0.44. That supports a large change's direction, and not its size. The other quantities are unchecked. No measured shift was compared for In. No measured shift was compared for Yb.", "limits": "There is no silicon channel, gate metal or fixed charge, and the layer was put at the interface by hand. The potentials have no explicit long-range electrostatics. PET-MAD's energies favour large dipoles more than r²SCAN's do, so it probably exaggerates differences between layers. The slab's free faces can set its gap. The melt's height is fixed by an assumed volume for each oxide, which the added thickness mostly repeats.", "note": "This is one small glass. Its step scatters from glass to glass by 0.6 to 1.2 V, depending on the layer, so only the mean of many is a prediction. A state's shares are of its weight inside VASP's PAW spheres, and another division would give other shares.", "zero_of_the_shifts": "The blank only adds HfO₂ to HfO₂, which should shift nothing, yet its vacuum step lies 0.26 ± 0.05 V from that of the stack with no layer, for an unknown cause. So the zero of these shifts is unsure by about that much, and those from the blank were mostly more negative than the measured ones. This layer's mean shift is negative from the blank and positive from the stack with no layer, so the calculation doesn't show which way it moves a threshold.", "threshold_shift_of_all_cells_V": {"mean": -0.165, "standard_error": 0.072, "cells": 125, "mean_from_the_stack_with_no_layer": 0.103}, "r2SCAN": {"vacuum_step_hafnia_less_silica_eV": -1.329, "slab_gap_eV": 3.955, "highest_filled_state_shares": {"O": 0.79, "Si": 0.0, "Hf": 0.02, "In": 0.0, "Yb": 0.18}, "lowest_empty_state_shares": {"O": 0.34, "Si": 0.01, "Hf": 0.22, "In": 0.34, "Yb": 0.09}, "threshold_shift_V": 0.353, "largest_force_left_eV_per_angstrom": 0.253, "dopants": {"In": {"effective_coordination_number": 5.24, "oxygen_bond_angstrom": 2.173, "share_of_its_oxygens_on_Si": 0.22, "share_of_its_oxygens_on_Hf": 0.56}, "Yb": {"effective_coordination_number": 5.47, "oxygen_bond_angstrom": 2.224, "share_of_its_oxygens_on_Si": 0.17, "share_of_its_oxygens_on_Hf": 0.71}}, "Si_O_Si_bridges": 45, "oxygens_on_one_Si": 6, "O_O_bonds": 0}, "structure_from_the_learned_potentials": {"cell_angstrom": [10.5, 10.5, 29.0], "elements": "O O O O O O Si O Si Si Si O O O O O Si Si Si O O O O O O Si Si Si O O O Si O O O O Si O O O O Si O O O O Si Si O O Si Si O O Si O O O O O Si Si Si Si O O O Si O O O Si O O Hf O O Hf O Hf O O O Hf O Hf O O O O Hf O Hf Hf Hf Hf O O O O O O Hf O O O Hf O Hf O O O O Hf O O Hf Hf O O O Hf O O Hf O Hf O O O Hf Hf O O O Hf Hf O O O O Hf O O In O O O Yb O Yb Yb O O Yb O O O In O O Yb Yb O", "tags": "10111001101101000101001001100010000101111001000010001111001111100101010121112212222122111221211121121122211112112222121221122112211122122111222111111111111111111111", "positions_angstrom": [[7.869, 2.448, 9.978], [5.072, 6.774, 6.419], [5.87, 5.776, 9.635], [3.93, 4.339, 12.845], [0.68, 8.387, 11.891], [7.881, 7.636, 6.082], [1.552, 8.604, 6.424], [3.734, 9.842, 12.722], [4.322, 5.324, 9.694], [4.148, 9.952, 6.256], [7.229, 9.729, 10.921], [1.861, 6.116, 12.524], [2.979, 3.093, 6.326], [2.632, 9.13, 15.136], [3.766, 5.393, 8.148], [9.77, 1.144, 8.513], [4.413, 2.364, 6.557], [3.974, 9.642, 14.322], [8.202, 1.289, 8.917], [4.125, 3.795, 10.258], [1.189, 4.68, 7.908], [5.832, 3.13, 6.249], [0.052, 7.889, 16.469], [2.469, 7.542, 7.288], [9.342, 5.638, 5.36], [0.808, 6.834, 11.528], [4.446, 0.372, 11.7], [9.357, 4.074, 5.807], [6.7, 7.83, 8.273], [0.802, 9.751, 7.288], [1.044, 6.592, 9.908], [0.252, 5.694, 8.769], [4.373, 0.968, 5.709], [9.897, 6.681, 7.768], [2.63, 5.498, 5.826], [8.198, 6.565, 10.157], [3.447, 0.871, 8.71], [8.24, 1.738, 12.536], [0.463, 10.028, 9.985], [6.109, 3.17, 11.879], [9.937, 6.123, 11.977], [7.42, 2.819, 6.529], [1.883, 1.278, 8.527], [4.038, 1.851, 12.298], [0.444, 3.66, 5.719], [4.423, 2.023, 8.146], [1.805, 4.212, 6.451], [0.62, 0.262, 8.527], [6.443, 8.309, 10.752], [3.784, 10.035, 7.849], [9.432, 7.019, 6.228], [6.34, 7.835, 6.696], [4.276, 0.561, 15.118], [9.844, 4.711, 9.687], [6.772, 7.115, 9.705], [4.065, 6.76, 13.74], [8.34, 2.939, 5.121], [7.462, 1.465, 7.462], [3.804, 6.234, 10.953], [3.806, 0.418, 10.223], [4.534, 3.289, 11.745], [9.005, 5.388, 10.9], [3.463, 5.923, 12.54], [3.541, 6.37, 6.874], [8.438, 3.956, 7.205], [7.543, 10.422, 9.488], [2.795, 9.296, 5.551], [7.65, 2.821, 11.548], [5.598, 9.187, 6.131], [8.724, 9.502, 11.542], [0.24, 7.899, 5.685], [10.377, 9.74, 11.492], [7.81, 3.11, 21.861], [2.026, 8.024, 18.04], [2.567, 10.0, 19.695], [7.481, 5.985, 14.804], [7.81, 10.111, 21.861], [3.972, 1.356, 22.358], [9.072, 1.394, 20.08], [1.306, 6.605, 23.453], [7.854, 1.358, 23.818], [10.338, 6.607, 22.059], [10.338, 3.107, 22.061], [2.124, 7.336, 16.137], [2.601, 4.856, 23.829], [1.307, 3.105, 23.454], [8.512, 2.971, 17.983], [1.085, 8.625, 20.171], [4.052, 2.636, 17.329], [7.854, 4.857, 23.816], [6.561, 3.104, 23.448], [6.067, 0.129, 11.678], [9.224, 4.856, 22.345], [7.595, 2.912, 19.802], [10.09, 1.404, 17.977], [2.327, 6.829, 19.792], [0.16, 1.356, 23.874], [5.421, 4.626, 15.988], [6.542, 2.106, 15.412], [5.414, 1.355, 23.879], [3.772, 8.326, 20.123], [5.849, 3.422, 18.95], [1.307, 10.104, 23.454], [0.16, 4.857, 23.875], [2.56, 6.609, 21.872], [3.442, 5.25, 19.429], [9.834, 4.781, 18.337], [8.956, 8.362, 20.236], [9.461, 1.114, 14.007], [10.336, 10.105, 22.062], [2.365, 2.436, 15.203], [6.492, 1.243, 20.109], [5.085, 10.105, 22.066], [6.561, 6.604, 23.447], [2.601, 1.359, 23.83], [5.414, 8.354, 23.879], [10.362, 8.244, 18.569], [9.224, 1.356, 22.346], [6.408, 0.031, 17.926], [2.559, 3.11, 21.87], [7.811, 6.609, 21.86], [4.725, 4.777, 17.925], [6.033, 6.138, 18.657], [2.602, 8.358, 23.827], [3.973, 8.355, 22.356], [6.486, 8.52, 19.764], [7.538, 6.798, 19.783], [5.414, 4.855, 23.878], [7.853, 8.357, 23.815], [8.589, 4.814, 20.068], [4.979, 1.403, 18.658], [7.718, 10.129, 19.658], [0.16, 8.354, 23.876], [5.085, 3.105, 22.066], [0.123, 1.13, 16.083], [6.561, 10.104, 23.448], [9.224, 8.355, 22.345], [0.566, 6.138, 19.155], [5.353, 8.884, 14.636], [3.735, 1.147, 20.201], [5.085, 6.604, 22.064], [3.972, 4.855, 22.357], [2.559, 10.112, 21.871], [8.806, 6.818, 18.237], [8.639, 7.158, 16.038], [9.456, 3.05, 14.632], [8.262, 4.293, 11.766], [9.217, 9.98, 18.22], [7.733, 3.908, 15.569], [0.58, 3.279, 17.87], [2.336, 0.67, 16.364], [0.748, 3.674, 15.671], [3.818, 10.231, 17.992], [1.315, 0.506, 18.444], [4.481, 2.794, 15.153], [9.44, 5.059, 16.448], [6.805, 8.123, 16.587], [4.083, 6.883, 16.837], [5.585, 6.78, 15.177], [8.409, 10.229, 14.808], [1.77, 5.501, 15.784], [5.211, 8.375, 18.052], [6.586, 10.41, 15.698], [0.197, 0.336, 12.629]]}, "structure_after_r2SCAN": {"cell_angstrom": [10.5, 10.5, 29.0], "elements": "O O O O O O Si O Si Si Si O O O O O Si Si Si O O O O O O Si Si Si O O O Si O O O O Si O O O O Si O O O O Si Si O O Si Si O O Si O O O O O Si Si Si Si O O O Si O O O Si O O Hf O O Hf O Hf O O O Hf O Hf O O O O Hf O Hf Hf Hf Hf O O O O O O Hf O O O Hf O Hf O O O O Hf O O Hf Hf O O O Hf O O Hf O Hf O O O Hf Hf O O O Hf Hf O O O O Hf O O In O O O Yb O Yb Yb O O Yb O O O In O O Yb Yb O", "tags": "10111001101101000101001001100010000101111001000010001111001111100101010121112212222122111221211121121122211112112222121221122112211122122111222111111111111111111111", "positions_angstrom": [[7.844, 2.495, 9.91], [5.072, 6.774, 6.419], [5.866, 5.807, 9.649], [4.06, 4.422, 12.808], [0.758, 8.372, 11.904], [7.881, 7.636, 6.082], [1.552, 8.604, 6.424], [3.737, 9.873, 12.563], [4.321, 5.368, 9.685], [4.148, 9.952, 6.256], [7.289, 9.735, 10.944], [1.84, 5.994, 12.451], [2.979, 3.093, 6.326], [2.723, 9.314, 14.963], [3.766, 5.393, 8.148], [9.77, 1.144, 8.513], [4.413, 2.364, 6.557], [4.059, 9.746, 14.141], [8.202, 1.289, 8.917], [4.134, 3.837, 10.228], [1.189, 4.68, 7.908], [5.832, 3.13, 6.249], [0.223, 8.021, 16.08], [2.469, 7.542, 7.288], [9.342, 5.638, 5.36], [0.816, 6.822, 11.503], [4.503, 0.429, 11.637], [9.357, 4.074, 5.807], [6.7, 7.83, 8.273], [0.802, 9.751, 7.288], [1.05, 6.604, 9.886], [0.252, 5.694, 8.769], [4.373, 0.968, 5.709], [9.897, 6.681, 7.768], [2.63, 5.498, 5.826], [8.201, 6.546, 10.127], [3.447, 0.871, 8.71], [8.322, 1.668, 12.386], [0.486, 9.97, 9.944], [6.161, 3.185, 11.842], [9.919, 6.174, 11.959], [7.42, 2.819, 6.529], [1.883, 1.278, 8.527], [4.086, 1.91, 12.233], [0.444, 3.66, 5.719], [4.423, 2.023, 8.146], [1.805, 4.212, 6.451], [0.62, 0.262, 8.527], [6.482, 8.322, 10.772], [3.784, 10.035, 7.849], [9.432, 7.019, 6.228], [6.34, 7.835, 6.696], [4.434, 0.684, 14.855], [9.864, 4.708, 9.699], [6.784, 7.133, 9.712], [3.92, 6.868, 13.738], [8.34, 2.939, 5.121], [7.462, 1.465, 7.462], [3.803, 6.295, 10.936], [3.86, 0.444, 10.185], [4.593, 3.34, 11.692], [9.01, 5.392, 10.898], [3.453, 5.962, 12.514], [3.541, 6.37, 6.874], [8.438, 3.956, 7.205], [7.587, 10.418, 9.506], [2.795, 9.296, 5.551], [7.697, 2.814, 11.499], [5.598, 9.187, 6.131], [8.793, 9.462, 11.534], [0.24, 7.899, 5.685], [10.444, 9.712, 11.462], [7.969, 3.304, 21.403], [2.161, 8.232, 17.654], [2.698, 10.174, 19.296], [7.58, 6.129, 14.46], [7.968, 10.305, 21.404], [4.13, 1.55, 21.9], [9.234, 1.597, 19.635], [1.465, 6.799, 22.995], [8.012, 1.552, 23.36], [10.497, 6.801, 21.602], [10.496, 3.301, 21.604], [2.276, 7.447, 15.8], [2.759, 5.05, 23.372], [1.465, 3.299, 22.996], [8.643, 3.155, 17.543], [1.245, 8.77, 19.775], [4.149, 2.76, 16.986], [8.012, 5.051, 23.358], [6.719, 3.298, 22.99], [6.119, 0.166, 11.665], [9.382, 5.05, 21.888], [7.743, 3.108, 19.363], [10.228, 1.586, 17.64], [2.487, 7.005, 19.367], [0.319, 1.549, 23.416], [5.559, 4.758, 15.699], [6.698, 2.214, 15.12], [5.573, 1.548, 23.421], [3.93, 8.503, 19.694], [5.984, 3.567, 18.557], [1.465, 10.298, 22.996], [0.318, 5.05, 23.418], [2.719, 6.803, 21.414], [3.641, 5.404, 19.194], [10.003, 4.97, 17.898], [9.125, 8.539, 19.801], [9.594, 1.144, 13.883], [10.495, 10.299, 21.605], [2.514, 2.592, 14.871], [6.68, 1.424, 19.682], [5.243, 10.299, 21.608], [6.719, 6.798, 22.989], [2.76, 1.553, 23.373], [5.572, 8.548, 23.421], [10.521, 8.407, 18.157], [9.382, 1.55, 21.888], [6.537, 0.157, 17.561], [2.717, 3.304, 21.413], [7.97, 6.803, 21.403], [4.837, 4.947, 17.624], [6.186, 6.252, 18.329], [2.76, 8.552, 23.37], [4.132, 8.549, 21.899], [6.666, 8.681, 19.369], [7.713, 6.969, 19.35], [5.572, 5.049, 23.421], [8.011, 8.551, 23.358], [8.77, 4.993, 19.628], [5.133, 1.566, 18.283], [7.869, 10.293, 19.233], [0.318, 8.548, 23.418], [5.243, 3.299, 21.608], [0.264, 1.244, 15.743], [6.719, 10.298, 22.99], [9.383, 8.549, 21.888], [0.754, 6.299, 18.702], [5.436, 8.964, 14.378], [3.887, 1.33, 19.79], [5.244, 6.798, 21.607], [4.13, 5.049, 21.9], [2.717, 10.305, 21.414], [8.972, 6.989, 17.808], [8.774, 7.38, 15.608], [9.544, 3.122, 14.333], [8.307, 4.278, 11.77], [9.38, 10.157, 17.822], [7.876, 4.043, 15.254], [0.71, 3.434, 17.467], [2.488, 0.872, 16.08], [0.873, 3.811, 15.272], [3.957, 10.396, 17.637], [1.447, 0.723, 18.118], [4.632, 2.929, 14.861], [9.596, 5.221, 16.023], [6.913, 8.241, 16.294], [4.185, 6.966, 16.637], [5.702, 6.882, 14.946], [8.554, 10.206, 14.622], [1.906, 5.604, 15.56], [5.314, 8.546, 17.754], [6.695, 10.517, 15.392], [0.316, 0.36, 12.522]]}, "run_times": ["melt and quench of 2 cells with the learned potential PET-MAD, 64 runs (164 atoms): 4,088 to 6,541 s each on 4 vCPUs (AMD EPYC).", "r²SCAN relaxation in VASP, 127 runs (164 atoms): 902 to 9,894 s each on 16 vCPUs (AMD EPYC, Intel Xeon).", "HSE06 single point in VASP, 4 runs (164 atoms): 1,234 to 2,274 s each on 16 vCPUs (AMD EPYC).", "r²SCAN relaxation in VASP, with no result as it passed its time limit: 24,004 s on 16 vCPUs (AMD EPYC)."]}